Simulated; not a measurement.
{"material": "amorphous Ta₉₅Hf₅ oxide", "family": "amorphous high-κ oxides", "design": {"base": "Ta", "second": "Hf", "second_percent": 5, "third": null, "third_percent": 0, "fourth": null, "fourth_percent": 0, "nitrogen": 0}, "nominal_atomic_percent": {"Hf": 1.44, "O": 71.22, "Ta": 27.34}, "method": "One cell of this glass, which learned potentials quenched from the melt and DFT then relaxed. One cell's values scatter about the glass's. Springs kept the hot anions from pairing. So fast a quench leaves more disorder than a real glass has, and the composition may really crystallise or unmix. VASP then calculated the cells in r²SCAN+rVV10 at one k-point, without spin. A cell counts as relaxed if no force is over 0.15 eV/Å. A learned potential proposes how the ions follow a strain or a field, and directions in which it slides are pinned. That can leave one cell's modulus a fifth too high. The moduli are Voigt's averages, an upper bound. Neighbours are counted within 1.32 times the cation's usual distance to its three nearest anions, and their means are over the cations. The mean bond length averages each kind of bond's median. The formation energy is from the elements' crystals and molecules, whose runs had their own cutoff and k-meshes, with no correction. The electrons' responses are plain r²SCAN's. The spectrum is of independent electrons on a finer mesh, with the empty bands raised by HSE06's shift. Tauc's line is fitted where α is 30,000 to 200,000 per cm, and no gap is given where it ends well below the cells' lowest transitions. The index is at 633 nm, from ε∞ in a finite field, with that spectrum's dispersion.", "check_against_measurements": {"summary": "Against measurements on dense films and bulk glasses of oxides and oxynitrides, this method's mean error, and its root-mean-square error in a change, were: density 1% low and 5% (45 cases); Young's modulus 18% low and 21% (29 cases); index 1% high and 3% (34 cases); dielectric constant κ 3% low and 37% (76 cases); Tauc gap 13% low and 23% (31 cases, and 1 with no value). Over amorphous materials of all sorts, they were 1% high and 2% for 50 bond lengths, and 1% high and 13% for 53 coordination numbers. No formation energy or thermal conductivity was compared.", "properties": {"density": {"bar": "met", "least_change_taken_as_resolved": "12%"}, "Young's modulus": {"bar": "missed, with an error in a change of 21% (23% among films), against a bar of 11% and 64% for predicting no change", "least_change_taken_as_resolved": "26%"}, "refractive index": {"bar": "missed, with an error in a change of 4.1% among films, against a bar of 3.5% and 19% for predicting no change", "least_change_taken_as_resolved": "7%"}, "dielectric constant κ": {"bar": "missed, with an error in a change of 37% (45% among films), against a bar of 15% and 90% for predicting no change", "least_change_taken_as_resolved": "57%"}, "Tauc gap": {"bar": "missed, with an error in a change of 23%, against a bar of 9% and 39% for predicting no change", "least_change_taken_as_resolved": "26%"}, "mean bond length": {"bar": "missed, with an error in a change of 2.7% among films, against a bar of 2% and 22% for predicting no change", "least_change_taken_as_resolved": "4%"}, "mean coordination number": {"bar": "missed, with an error in a change of 13% (15% among films), against a bar of 10% and 69% for predicting no change", "least_change_taken_as_resolved": "17%"}}}, "atoms_in_the_cell": {"Hf": 2, "O": 69, "Ta": 26}, "density_g_per_cm3": 8.148, "youngs_modulus_gpa": 140.551, "mean_coordination": 6.0, "mean_bond_length_angstrom": 1.994, "formation_energy_ev_per_atom": -3.111, "static_dielectric_constant": 22.595, "refractive_index": 2.193, "tauc_gap_ev": 4.632, "bulk_modulus_gpa": 103.414, "shear_modulus_gpa": 55.184, "electronic_dielectric_constant": 4.604, "hse06_gap_between_levels_at_gamma_ev": 4.522, "failures": [], "structure_from_the_learned_potential": {"cubic_cell_side_angstrom": 10.869, "positions_angstrom": {"Hf": [[1.704, 7.993, 6.163], [9.886, 3.676, 7.14]], "O": [[8.529, 4.625, 8.255], [2.944, 0.619, 8.451], [6.957, 0.718, 6.038], [3.159, 6.232, 6.2], [1.822, 1.534, 6.455], [6.043, 3.81, 5.026], [0.398, 4.296, 8.567], [0.031, 6.375, 3.631], [9.295, 4.695, 5.477], [10.762, 3.624, 0.556], [0.868, 3.681, 5.898], [10.082, 10.3, 8.311], [6.123, 8.192, 0.133], [8.377, 7.047, 4.105], [7.605, 8.761, 2.087], [4.181, 1.395, 10.749], [5.275, 2.071, 8.281], [2.521, 7.971, 1.874], [2.627, 3.395, 8.496], [2.765, 2.999, 3.478], [1.228, 1.525, 9.996], [4.96, 9.701, 6.515], [0.364, 7.95, 8.107], [5.323, 10.375, 9.296], [9.742, 0.285, 5.667], [9.655, 6.963, 1.248], [10.364, 1.737, 7.77], [1.639, 9.82, 9.619], [0.436, 8.965, 2.685], [2.986, 8.423, 7.659], [0.977, 7.185, 0.0], [8.919, 9.401, 0.144], [1.188, 0.386, 4.045], [1.809, 0.287, 1.497], [7.045, 5.847, 10.245], [3.748, 9.781, 0.961], [8.572, 7.571, 9.387], [5.222, 3.758, 1.996], [5.854, 6.759, 5.053], [4.421, 5.866, 0.928], [4.331, 1.35, 5.746], [6.611, 9.365, 4.428], [6.211, 1.204, 3.752], [10.396, 8.42, 5.544], [1.197, 9.978, 6.608], [6.101, 7.669, 8.186], [6.808, 0.48, 0.722], [7.004, 6.338, 1.86], [8.169, 3.991, 1.417], [0.109, 2.813, 3.36], [8.366, 2.482, 6.5], [8.01, 9.614, 7.256], [9.191, 10.448, 3.227], [5.921, 5.232, 7.295], [3.97, 10.453, 3.632], [9.419, 1.254, 1.222], [0.64, 6.158, 6.344], [2.2, 8.72, 4.441], [7.673, 1.042, 8.943], [4.996, 7.996, 2.688], [3.535, 3.829, 6.32], [3.717, 8.047, 9.915], [8.642, 6.935, 6.919], [1.818, 5.563, 2.08], [4.014, 5.294, 3.802], [2.269, 6.043, 8.671], [8.472, 2.656, 3.568], [6.34, 3.158, 10.495], [2.651, 3.69, 0.461]], "Ta": [[7.289, 6.014, 8.271], [1.005, 0.374, 7.905], [8.309, 10.497, 1.454], [9.787, 6.43, 5.146], [6.656, 7.726, 3.601], [0.64, 7.139, 1.967], [1.454, 2.318, 4.565], [1.84, 7.783, 9.361], [10.546, 10.071, 4.441], [3.688, 2.068, 7.359], [4.828, 5.264, 5.529], [4.484, 7.796, 0.877], [7.208, 2.363, 4.871], [7.996, 7.514, 0.515], [9.635, 2.906, 1.966], [5.356, 10.781, 4.926], [2.756, 0.182, 10.742], [3.366, 4.495, 2.182], [1.287, 3.374, 10.111], [8.573, 0.624, 7.348], [6.464, 4.597, 0.895], [9.345, 8.468, 7.932], [2.47, 9.722, 2.736], [4.807, 8.955, 8.212], [6.006, 1.333, 9.98], [2.021, 4.888, 7.165]]}}, "structure_relaxed_by_dft": {"cubic_cell_side_angstrom": 10.791, "positions_angstrom": {"Hf": [[1.643, 7.902, 6.151], [9.797, 3.639, 7.089]], "O": [[8.434, 4.521, 8.238], [2.96, 0.597, 8.413], [6.887, 0.703, 5.964], [3.081, 6.217, 6.102], [1.804, 1.517, 6.446], [6.053, 3.863, 4.928], [0.392, 4.298, 8.487], [0.087, 6.444, 3.689], [9.203, 4.583, 5.38], [10.693, 3.633, 0.536], [0.858, 3.655, 5.878], [9.981, 10.196, 8.24], [6.083, 8.159, 0.131], [8.317, 6.935, 4.03], [7.578, 8.698, 2.063], [4.203, 1.438, 10.697], [5.282, 2.052, 8.217], [2.508, 7.891, 1.925], [2.628, 3.367, 8.418], [2.8, 2.966, 3.428], [1.217, 1.533, 9.894], [4.916, 9.668, 6.493], [0.381, 7.877, 8.029], [5.28, 10.323, 9.295], [9.729, 0.275, 5.64], [9.576, 6.828, 1.244], [10.28, 1.728, 7.744], [1.603, 9.762, 9.54], [0.376, 8.985, 2.449], [2.968, 8.364, 7.589], [0.974, 7.111, 0.001], [8.897, 9.296, 0.114], [1.181, 0.456, 3.982], [1.815, 0.403, 1.45], [7.015, 5.824, 10.207], [3.674, 9.718, 0.959], [8.525, 7.486, 9.269], [5.196, 3.677, 1.993], [5.814, 6.78, 5.073], [4.397, 5.81, 0.917], [4.262, 1.364, 5.648], [6.585, 9.325, 4.375], [6.083, 1.22, 3.689], [10.166, 8.345, 5.672], [1.162, 9.899, 6.568], [6.059, 7.604, 8.142], [6.856, 0.516, 0.755], [6.928, 6.3, 1.875], [8.134, 3.963, 1.487], [0.159, 2.915, 3.365], [8.288, 2.448, 6.447], [7.901, 9.515, 7.167], [9.173, 10.314, 3.265], [5.806, 5.165, 7.278], [3.841, 10.24, 3.684], [9.514, 1.203, 1.215], [0.572, 6.084, 6.339], [1.733, 8.782, 4.39], [7.658, 1.015, 8.884], [4.948, 7.949, 2.688], [3.516, 3.809, 6.235], [3.7, 8.003, 9.844], [8.495, 6.785, 6.855], [1.773, 5.483, 2.073], [4.008, 5.305, 3.746], [2.292, 5.99, 8.623], [8.464, 2.461, 3.526], [6.356, 3.17, 10.399], [2.667, 3.683, 0.422]], "Ta": [[7.216, 5.932, 8.226], [0.984, 0.37, 7.886], [8.359, 10.41, 1.465], [9.668, 6.341, 5.139], [6.617, 7.666, 3.56], [0.627, 7.078, 1.957], [1.491, 2.317, 4.552], [1.831, 7.733, 9.296], [10.571, 9.932, 4.457], [3.696, 2.055, 7.303], [4.805, 5.255, 5.482], [4.452, 7.735, 0.886], [7.143, 2.342, 4.797], [7.963, 7.467, 0.473], [9.626, 2.877, 1.967], [5.293, 10.681, 4.868], [2.788, 0.239, 10.608], [3.356, 4.444, 2.161], [1.283, 3.393, 10.019], [8.504, 0.602, 7.251], [6.439, 4.57, 0.936], [9.272, 8.394, 7.774], [2.356, 9.715, 2.628], [4.779, 8.901, 8.188], [6.043, 1.342, 9.94], [2.005, 4.846, 7.113]]}}, "run_times": ["melt and quench on the learned potential PET-MAD-S 1.6 (with VASP's single points, to correct its pressure), 6 runs (97 to 101 atoms): 2,884 to 8,196 s each on 4 vCPUs (AMD EPYC, Intel Xeon).", "r²SCAN+rVV10 relaxation in VASP, 6 runs (97 to 101 atoms): 329 to 1,320 s each on 16 vCPUs (AMD EPYC, Intel Xeon).", "r²SCAN response to a field in VASP, 4 runs (97 to 101 atoms): 1,518 to 3,167 s each on 16 vCPUs (AMD EPYC).", "r²SCAN+rVV10 force constants in VASP, 4 runs (97 to 101 atoms): 563 to 844 s each on 16 vCPUs (AMD EPYC).", "r²SCAN+rVV10 elastic constants in VASP, 6 runs (97 to 101 atoms): 601 to 1,693 s each on 16 vCPUs (AMD EPYC).", "HSE06 levels in VASP, 4 runs (97 to 101 atoms): 226 to 315 s each on 16 vCPUs (AMD EPYC).", "r²SCAN optical spectrum in VASP, 4 runs (97 to 101 atoms): 556 to 889 s each on 16 vCPUs (AMD EPYC)."]}